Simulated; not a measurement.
{"material": "amorphous SiO₂/largely crystalline HfO₂ with an oxide layer of 75% Po and 25% Ta", "family": "dipole layers between amorphous silica and largely crystalline hafnia", "design": {"dopant": "Po", "codopant": "Ta", "share": 25}, "added_cations_1e14_per_cm2": {"Po": 5.44, "Ta": 1.81}, "method": "Learned potentials made this structure. NEP89 quenched the two films, and PET-MAD relaxed them, and then, with every mass set to 25 u, melted the middle of the stack at 5000 K, held it at 3200 K for 4.5 ps, cooled it to 1400 K in 9 ps and then to 100 K, and relaxed it. r²SCAN at 500 eV (PAW, Γ point, dipole correction) then relaxed it for up to 12 steps, towards 0.12 eV/Å. Atoms tagged 0 stayed where the potentials put them, and those tagged 2 moved as one body. The undoped stacks' and crystalline oxides' values were calculated beforehand in the DFT code, with the same PAW files. A threshold shift is the vacuum step of a blank, which is the same stack with a layer of HfO₂, less this stack's.", "check_against_measurements": "This method missed its check: for six elements, differences between mean shifts were 0.32 V off, where 0.25 was allowed and predicting no change gives 0.44. That supports a large change's direction, and not its size. The other quantities are unchecked. No measured shift was compared for Po.", "limits": "There is no silicon channel, gate metal or fixed charge, and the layer was put at the interface by hand. The potentials have no explicit long-range electrostatics. PET-MAD's energies favour large dipoles more than r²SCAN's do, so it probably exaggerates differences between layers. The slab's free faces can set its gap. The melt's height is fixed by an assumed volume for each oxide, which the added thickness mostly repeats.", "note": "This is one small glass. Its step scatters from glass to glass by 0.6 to 1.2 V, depending on the layer, so only the mean of many is a prediction. A state's shares are as the DFT code divides it among the atoms, and another division would give other shares.", "zero_of_the_shifts": "The blank only adds HfO₂ to HfO₂, which should shift nothing, yet its vacuum step lies 0.26 ± 0.05 V from that of the stack with no layer, for an unknown cause. So the zero of these shifts is unsure by about that much, and those from the blank were mostly more negative than the measured ones.", "threshold_shift_of_all_cells_V": {"mean": -0.857, "standard_error": 0.063, "cells": 126, "mean_from_the_stack_with_no_layer": -0.587}, "r2SCAN": {"vacuum_step_hafnia_less_silica_eV": -0.041, "slab_gap_eV": 2.575, "highest_filled_state_shares": {"O": 0.95, "Si": 0.0, "Hf": 0.05, "Po": 0.0, "Ta": 0.0}, "lowest_empty_state_shares": {"O": 0.43, "Si": 0.01, "Hf": 0.03, "Po": 0.31, "Ta": 0.22}, "threshold_shift_V": -0.506, "largest_force_left_eV_per_angstrom": 1.218, "dopants": {"Po": {"effective_coordination_number": 3.72, "oxygen_bond_angstrom": 2.073, "share_of_its_oxygens_on_Si": 0.19, "share_of_its_oxygens_on_Hf": 0.62}, "Ta": {"effective_coordination_number": 5.64, "oxygen_bond_angstrom": 1.985, "share_of_its_oxygens_on_Si": 0.17, "share_of_its_oxygens_on_Hf": 0.67}}, "Si_O_Si_bridges": 45, "oxygens_on_one_Si": 6, "O_O_bonds": 0}, "structure_from_the_learned_potentials": {"cell_angstrom": [10.5, 10.5, 30.0], "elements": "O O Si Si O O O O O Si O O O Si Si Si O O Si O Si O O Si O Si O Si O O O O O O O Si Si O Si O Si Si Si O O O Si Si O Si O O O O Si O O Si O O O O O O Si O O O O O Si O Hf O O O O Hf Hf Hf O O O O O Hf O Hf O Hf O O O O Hf Hf O O Hf O O O Hf Hf Hf O O O O Hf O O Hf O O Hf Hf O O O O O O O O Hf O Hf O O O O Hf O O O Hf Hf O Hf O O Hf O O O O O O Po Ta O Ta O Po O Po O Po O O O Po O Po O O O O", "tags": "0101110001010011111010110011101101100000001000010100000110111011010100112212122211112121211122221212111212221122211211221221111211121221222112121111111111111111111111111", "positions_angstrom": [[4.548, 9.423, 6.453], [9.856, 3.553, 9.476], [1.286, 8.733, 9.062], [0.399, 2.38, 9.924], [4.456, 2.73, 15.638], [4.332, 3.139, 10.829], [8.358, 1.677, 8.623], [8.595, 7.397, 7.916], [8.01, 4.345, 7.728], [5.081, 6.865, 10.177], [7.079, 8.586, 5.963], [10.137, 1.476, 11.04], [4.397, 6.359, 8.84], [4.321, 5.8, 7.343], [4.704, 9.69, 11.335], [10.42, 1.416, 12.649], [6.581, 7.025, 9.64], [4.342, 7.052, 13.889], [10.461, 6.636, 10.699], [0.946, 1.65, 8.605], [8.13, 7.356, 9.47], [2.76, 8.645, 8.374], [6.034, 1.545, 9.858], [4.338, 4.328, 11.907], [8.089, 6.135, 5.737], [7.242, 4.876, 6.384], [8.345, 9.82, 12.833], [4.431, 1.817, 9.922], [3.911, 0.441, 10.639], [6.336, 0.711, 5.481], [4.368, 8.229, 10.692], [4.282, 9.611, 12.92], [6.229, 2.314, 7.52], [3.029, 8.953, 15.152], [2.847, 4.458, 12.543], [0.662, 1.818, 6.994], [0.393, 9.435, 6.387], [3.767, 2.085, 8.455], [6.037, 2.273, 5.923], [2.039, 2.406, 6.418], [8.977, 3.139, 8.192], [6.831, 1.205, 8.521], [0.998, 9.062, 12.007], [0.237, 0.528, 6.088], [6.647, 10.227, 7.9], [4.456, 2.57, 5.782], [3.451, 2.866, 7.037], [7.545, 8.97, 11.722], [1.895, 8.942, 5.945], [1.42, 4.007, 11.936], [9.952, 2.892, 6.909], [6.951, 3.549, 5.411], [3.434, 4.455, 7.32], [9.718, 8.455, 5.794], [8.378, 7.651, 6.329], [5.552, 5.121, 15.801], [1.663, 3.12, 10.597], [3.227, 8.516, 6.8], [8.369, 8.734, 10.316], [0.643, 5.363, 11.468], [2.117, 8.222, 12.841], [3.613, 6.975, 6.473], [5.316, 3.984, 13.149], [4.871, 5.702, 11.274], [6.135, 9.835, 6.402], [8.969, 6.202, 10.261], [0.512, 7.299, 9.238], [6.33, 1.201, 13.322], [0.296, 9.447, 8.0], [5.799, 5.492, 6.777], [3.489, 8.409, 13.673], [1.448, 9.467, 10.496], [1.49, 0.263, 23.059], [5.325, 9.017, 22.58], [3.326, 8.758, 19.866], [0.121, 0.267, 24.532], [1.188, 7.07, 20.832], [9.327, 2.013, 24.159], [1.489, 7.263, 23.058], [9.327, 9.011, 24.162], [5.855, 9.357, 18.542], [0.255, 0.279, 18.821], [4.245, 3.6, 20.419], [5.912, 0.459, 16.05], [5.37, 7.266, 24.538], [6.994, 9.271, 17.001], [8.182, 0.263, 24.588], [5.472, 5.479, 20.414], [2.602, 2.013, 22.776], [0.03, 5.368, 20.516], [3.729, 5.942, 19.65], [6.284, 9.863, 11.227], [0.122, 7.266, 24.533], [8.181, 3.764, 24.586], [4.074, 9.012, 24.163], [6.738, 7.263, 23.064], [0.132, 2.791, 16.494], [0.074, 5.519, 22.575], [6.129, 3.409, 16.597], [7.85, 2.013, 22.776], [0.657, 10.301, 15.99], [8.948, 5.738, 19.333], [8.012, 3.733, 19.229], [1.489, 3.763, 23.058], [5.254, 9.235, 20.388], [8.181, 7.262, 24.589], [5.37, 0.265, 24.537], [7.85, 5.514, 22.775], [3.58, 4.159, 17.5], [5.486, 1.981, 20.384], [7.852, 9.012, 22.776], [5.37, 3.765, 24.538], [4.074, 5.512, 24.164], [1.794, 2.18, 19.03], [1.365, 3.787, 20.941], [4.074, 2.012, 24.165], [10.013, 1.039, 17.171], [9.457, 6.304, 16.436], [0.075, 9.017, 22.576], [5.324, 5.518, 22.581], [6.124, 7.35, 20.857], [0.121, 3.764, 24.531], [2.929, 3.764, 24.586], [6.982, 7.571, 12.347], [1.541, 8.728, 18.03], [0.178, 1.937, 20.298], [6.722, 3.775, 20.899], [6.739, 0.262, 23.065], [6.533, 0.292, 20.943], [9.42, 3.617, 20.678], [7.339, 2.713, 15.072], [2.93, 0.263, 24.587], [2.282, 7.162, 19.143], [0.074, 2.018, 22.574], [2.603, 9.013, 22.772], [1.398, 0.422, 20.979], [9.326, 5.513, 24.16], [6.738, 3.764, 23.064], [5.323, 2.018, 22.58], [2.679, 3.941, 19.257], [8.473, 8.278, 18.059], [2.928, 7.263, 24.586], [2.316, 0.023, 19.156], [2.602, 5.513, 22.774], [6.936, 9.045, 14.832], [10.418, 7.859, 11.801], [8.38, 0.239, 16.26], [7.821, 5.156, 13.763], [2.765, 6.815, 16.933], [7.234, 3.278, 13.096], [7.584, 0.321, 14.345], [9.163, 1.517, 13.67], [8.049, 6.487, 17.736], [6.654, 7.284, 16.639], [3.298, 5.171, 15.783], [3.277, 0.502, 17.404], [1.218, 8.354, 16.074], [9.109, 2.08, 18.78], [3.962, 0.784, 15.575], [8.096, 4.28, 17.142], [0.671, 2.908, 12.932], [6.558, 5.414, 18.728], [6.513, 6.834, 14.287], [1.217, 5.355, 18.854], [9.815, 4.393, 15.538], [1.167, 5.155, 15.245], [0.684, 10.457, 12.815], [6.299, 2.594, 18.535], [4.1, 0.639, 20.075]]}, "structure_after_r2SCAN": {"cell_angstrom": [10.5, 10.5, 30.0], "elements": "O O Si Si O O O O O Si O O O Si Si Si O O Si O Si O O Si O Si O Si O O O O O O O Si Si O Si O Si Si Si O O O Si Si O Si O O O O Si O O Si O O O O O O Si O O O O O Si O Hf O O O O Hf Hf Hf O O O O O Hf O Hf O Hf O O O O Hf Hf O O Hf O O O Hf Hf Hf O O O O Hf O O Hf O O Hf Hf O O O O O O O O Hf O Hf O O O O Hf O O O Hf Hf O Hf O O Hf O O O O O O Po Ta O Ta O Po O Po O Po O O O Po O Po O O O O", "tags": "0101110001010011111010110011101101100000001000010100000110111011010100112212122211112121211122221212111212221122211211221221111211121221222112121111111111111111111111111", "positions_angstrom": [[4.548, 9.423, 6.453], [9.869, 3.588, 9.452], [1.286, 8.733, 9.062], [0.463, 2.47, 9.899], [5.272, 2.816, 16.019], [4.409, 3.244, 10.798], [8.358, 1.677, 8.623], [8.595, 7.397, 7.916], [8.01, 4.345, 7.728], [5.138, 6.945, 10.127], [7.079, 8.586, 5.963], [10.28, 1.614, 11.091], [4.397, 6.359, 8.84], [4.321, 5.8, 7.343], [4.786, 9.769, 11.274], [10.667, 1.532, 12.67], [6.601, 7.208, 9.558], [4.433, 7.234, 14.025], [10.466, 6.706, 10.73], [0.946, 1.65, 8.605], [8.168, 7.466, 9.468], [2.76, 8.645, 8.374], [6.056, 1.632, 9.842], [4.501, 4.439, 11.872], [8.089, 6.135, 5.737], [7.242, 4.876, 6.384], [8.486, 10.239, 12.535], [4.464, 1.895, 9.921], [3.933, 0.533, 10.662], [6.336, 0.711, 5.481], [4.418, 8.305, 10.647], [4.485, 9.678, 12.878], [6.229, 2.314, 7.52], [3.173, 9.336, 15.062], [2.984, 4.687, 12.38], [0.662, 1.818, 6.994], [0.393, 9.435, 6.387], [3.767, 2.085, 8.455], [6.037, 2.273, 5.923], [2.039, 2.406, 6.418], [8.977, 3.139, 8.192], [6.831, 1.205, 8.521], [1.098, 9.13, 12.001], [0.237, 0.528, 6.088], [6.647, 10.227, 7.9], [4.456, 2.57, 5.782], [3.451, 2.866, 7.037], [7.668, 9.236, 11.589], [1.895, 8.942, 5.945], [1.57, 4.132, 11.852], [9.952, 2.892, 6.909], [6.951, 3.549, 5.411], [3.434, 4.455, 7.32], [9.718, 8.455, 5.794], [8.378, 7.651, 6.329], [5.926, 5.643, 15.606], [1.738, 3.283, 10.473], [3.227, 8.516, 6.8], [8.475, 8.886, 10.2], [0.635, 5.417, 11.485], [2.257, 8.333, 12.808], [3.613, 6.975, 6.473], [5.372, 4.025, 13.18], [5.132, 5.789, 11.262], [6.135, 9.835, 6.402], [8.95, 6.322, 10.328], [0.512, 7.299, 9.238], [6.707, 1.539, 13.519], [0.296, 9.447, 8.0], [5.799, 5.492, 6.777], [3.599, 8.573, 13.687], [1.48, 9.504, 10.466], [2.246, 0.721, 23.033], [6.081, 9.475, 22.554], [4.063, 9.193, 19.771], [0.877, 0.725, 24.506], [1.906, 7.516, 20.782], [10.083, 2.47, 24.134], [2.245, 7.721, 23.032], [10.083, 9.469, 24.136], [6.708, 9.767, 18.585], [1.014, 0.858, 18.687], [4.954, 4.068, 20.447], [6.356, -0.051, 15.556], [6.126, 7.724, 24.512], [7.751, 9.549, 17.02], [8.938, 0.72, 24.562], [6.164, 5.926, 20.432], [3.358, 2.471, 22.75], [0.739, 5.826, 20.501], [4.455, 6.398, 19.612], [6.343, 10.015, 11.067], [0.878, 7.724, 24.507], [8.937, 4.221, 24.56], [4.83, 9.469, 24.137], [7.494, 7.721, 23.038], [0.642, 3.244, 16.397], [0.83, 5.977, 22.549], [6.518, 4.147, 16.909], [8.606, 2.471, 22.75], [1.007, 10.714, 15.971], [9.555, 6.19, 19.363], [8.703, 4.128, 19.256], [2.245, 4.221, 23.033], [5.974, 9.673, 20.39], [8.937, 7.72, 24.563], [6.126, 0.723, 24.511], [8.606, 5.972, 22.749], [4.418, 4.66, 17.487], [6.161, 2.405, 20.419], [8.608, 9.47, 22.75], [6.126, 4.223, 24.512], [4.83, 5.97, 24.138], [2.63, 2.639, 18.984], [2.1, 4.254, 20.899], [4.831, 2.47, 24.139], [10.487, 1.537, 17.146], [10.101, 6.606, 16.344], [0.831, 9.475, 22.55], [6.08, 5.976, 22.555], [6.87, 7.782, 20.79], [0.877, 4.222, 24.505], [3.685, 4.222, 24.56], [7.139, 7.915, 12.351], [2.101, 9.149, 18.066], [0.964, 2.393, 20.251], [7.446, 4.242, 20.884], [7.495, 0.72, 23.039], [7.237, 0.74, 20.924], [10.169, 4.07, 20.629], [7.684, 3.383, 15.283], [3.686, 0.72, 24.561], [2.996, 7.614, 19.111], [0.83, 2.476, 22.548], [3.359, 9.471, 22.746], [2.123, 0.873, 20.914], [10.082, 5.971, 24.135], [7.494, 4.221, 23.038], [6.079, 2.476, 22.554], [3.423, 4.419, 19.258], [9.34, 8.594, 17.84], [3.685, 7.721, 24.56], [3.034, 0.454, 19.083], [3.358, 5.971, 22.748], [8.275, 9.065, 14.834], [10.495, 7.936, 11.826], [8.788, 0.732, 16.276], [7.976, 5.685, 13.741], [3.269, 7.192, 16.856], [7.355, 3.562, 13.358], [8.045, 0.456, 14.336], [9.525, 1.689, 13.816], [8.738, 6.773, 17.69], [7.262, 7.582, 16.727], [3.756, 5.658, 15.718], [3.953, 0.628, 17.262], [1.488, 8.827, 16.198], [9.728, 2.468, 18.819], [4.572, 1.066, 15.472], [8.74, 4.722, 17.151], [0.996, 2.983, 12.901], [7.134, 5.693, 18.609], [6.893, 7.272, 14.361], [1.908, 5.788, 18.82], [10.318, 4.782, 15.365], [1.633, 5.494, 14.984], [0.868, 10.547, 12.802], [6.976, 2.988, 18.586], [4.819, 1.064, 19.999]]}, "run_times": ["melt and quench of 2 cells with the learned potential PET-MAD, 64 runs (169 atoms): 2,143 to 4,948 s each on 4 vCPUs (AMD EPYC, Intel Xeon).", "r²SCAN relaxation, 128 runs (169 atoms): 543 to 2,041 s each on 16 vCPUs (AMD EPYC, Intel Xeon).", "HSE06 single point, 4 runs (169 atoms): 779 to 1,603 s each on 16 vCPUs (AMD EPYC)."]}